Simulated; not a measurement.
{"formula": "Tl2HfSe3", "space_group": "P2_1/m", "property": "point defect", "of": {"defect": "N on Se's site", "site": ["Se", "2e", 0.6913, 0.25, 0.0139]}, "method": {"name": "r²SCAN+rVV10 supercell at one k-point, searched from several starting structures in PBEsol, corrected for its size, and set against HSE06's band edges", "program": "VASP 6.6.1, with our DFT code for the band edges and the permittivity, and pydefect 0.10.1 for the correction", "known_error": "Twenty-four acceptors' levels were 0.26 eV from measured ones on average, and mostly too deep; formation energies were 0.5 eV off for Schottky and Frenkel pairs, nearly all in halides, and a like calculation of neutral oxygen vacancies was 0.8 eV off."}, "notes": ["N₂ is taken as no richer than at 1000 K and 1 bar, and all else is at 0 K.", "Only the nearest neighbours are listed, so longer bonds may be left out.", "The remaining notes are on the crystal's structure and ground state.", "Without spin–orbit coupling, a narrow gap in r²SCAN+rVV10 of a compound of Sb, Te, Hg or Tl can be too wide as well as too narrow.", "With spin–orbit coupling a gap in r²SCAN+rVV10 is usually too narrow, so it needn't be nearer the real one than the gap without."], "caution": "Some of these results are doubtful; see the notes after them.", "values": {"host_band_gap_eV": 1.02, "stable_charges": [0, -1], "transition_levels": [{"charges": "0/-1", "above_valence_band_eV": 0.01, "below_conduction_band_eV": 1.02, "kind": "shallow acceptor"}], "formation_energy_with_fermi_level_at_valence_band_top_eV": {"0": 1.05, "-1": 1.05}, "formation_energy_with_fermi_level_in_mid_gap_eV": 0.54, "growth_for_these_energies": {"favours_the_defect": "most", "chemical_potentials_from_elements_at_0_K_eV": {"N": -1.03, "Se": -0.6}, "in_equilibrium_with": ["N₂ gas at 1000 K and 1 bar", "solid Tl₄HfSe₄ from the Materials Project", "solid Hf₂N₂Se (structure by analogy)"]}}, "structure": {"cell": {"a": 8.146, "b": 3.882, "c": 10.623, "beta": 97.39}, "sites": [["Tl", "2e", 0.0639, 0.25, 0.1587], ["Tl", "2e", 0.7504, 0.25, 0.5038], ["Hf", "2e", 0.4101, 0.25, 0.8345], ["Se", "2e", 0.1307, 0.25, 0.69], ["Se", "2e", 0.4526, 0.25, 0.2891], ["Se", "2e", 0.6913, 0.25, 0.0139]], "relaxed_in": "r²SCAN+rVV10", "starting_structure": "a measured one from the Crystallography Open Database"}, "ground_state": {"method": "r²SCAN+rVV10", "program": "our DFT code", "energy_above_hull_meV_per_atom": 0, "magnetic_order": "none"}, "notes_on_the_results": {"notes": ["Charges from +1 to −1 were calculated, in a supercell of 48 atoms whose images lie 11.3 Å apart. There, at one mean-value k-point, away from Γ, VASP relaxed twelve defect structures with PBEsol, and then, with r²SCAN+rVV10, the best at each charge that the defect held. A relaxation stops, often at its first step in the second functional, once it is predicted to gain under 4 meV more in the first or 8 meV in the second, and that gain is counted. One that runs out of steps may have up to 50 meV left. The size correction (after Kumagai and Oba) uses a static permittivity of 21 to 29 by axis. Of three sites it is on the one that is lowest at a charge of −1, by 0.55 and 1.32 eV in PBEsol. Its other charges were started only there, and on another site its levels may differ.", "Aligned by the mean electrostatic potential, HSE06's valence-band top lies 0.08 eV below r²SCAN+rVV10's, and its conduction-band bottom 0.20 eV above r²SCAN+rVV10's, whose gap is 0.75 eV with the supercell's settings. These values leave out spin–orbit coupling, which narrows the ground state's gap by 0.13 eV. Unless it is said below, a deep level stays put while those edges move, so its depth changes by that edge's shift.", "The level (0/−1) is shallow: no deeper state of its hole was found by a search that began in PBEsol, and a hydrogen-like model with a calculated band mass of 0.32 free-electron masses binds it by under 0.01 eV.", "At a charge of −1, it has 3 Hf at 2.06 to 2.11 Å, where Se had 3 Hf at 2.72 to 2.78 Å and 1 Tl at 3.22 Å (of which 1 Tl is now 3.56 Å away), and lies 0.7 Å off the site.", "With the Fermi level at the valence-band top, the formation energy is 3.13 eV at a charge of +1. By these runs that charge is never stable, and in a larger cell the defect may not keep it."]}, "run_times": {"this_property": ["Our DFT code, r²SCAN single point, 2 runs (12 atoms): 16 s (30 k-points) and 35 s (120 k-points) on 4 vCPUs (AMD EPYC).", "Our DFT code, r²SCAN single point with band energies (12 atoms, 72 k-points, bands at 137 k-points): 18 s on 16 vCPUs (AMD EPYC).", "Our DFT code, r²SCAN single point with band energies (12 atoms, 72 k-points, bands at 28 k-points): 30 s on 4 vCPUs (AMD EPYC).", "Our DFT code, HSE06 single point with band energies (12 atoms, 48 k-points, bands at 1 k-point): 3.3 min on 16 vCPUs (AMD EPYC).", "Our DFT code, r²SCAN single point with band energies (12 atoms, 70 k-points, bands at 4 k-points): 19 s on 4 vCPUs (AMD EPYC).", "Our DFT code, r²SCAN DFPT Γ-point phonons, permittivity and Born charges with their ground state (12 atoms, 72 k-points, 270-point k-mesh for the density and further k-points of its own for the field's response): 11 s on one H100 GPU.", "pydefect, finite-size charge corrections, 11 runs: 1 to 2 s each on 4 vCPUs (AMD EPYC), summing to 20 s.", "Its runs, timed or not, include those on the perfect crystal, and any on an element, but not those behind its hull of competing phases."]}}